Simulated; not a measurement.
{"formula": "CaAu2Zn2", "space_group": "I4/mmm", "property": "orbital make-up of the electronic states", "method": {"name": "r²SCAN, with Löwdin's projections of the states", "program": "our DFT code", "known_error": "In our tests on 61 crystals, our DFT code and VASP agreed within 0.05 eV on a centre and 1 point on a share nine times in ten, but another choice of orbitals often changes a share by 10 to 60% of itself, and typically moves a centre by 0.1 eV, or by 0.3 for an early metal's d and 0.7 for a metal's p."}, "notes": ["Our DFT code projects the states on free atoms' orbitals, made orthogonal by Löwdin's method, and our own script averages over energy, so counts and shares are approximate.", "A shell's centre is the mean energy of the middle 80% of its filled states, over all its element's atoms, and its marks are the means around their 10% and 90% points. Its count includes its share of the bonds, so a formally empty shell has one too.", "In our tests against measurement (in arXiv:1505.05245 and arXiv:2007.11150), r²SCAN put the d states of Zn and Cd 1.6 to 3.2 eV too high.", "Energies are from the Fermi level, and states are counted down to −12 eV, or −17 for Zn 3d. A shell may have gaps between its marks, so its centre is a mean and needn't be a level. Weight in a distant band can pull a mark far out, and the centre too.", "Densities of states are of both spins, and are converged to about 5%, except beside narrow peaks and in dips. Those at the Fermi level are averaged over about 0.1 eV, so beside a steep edge they take in its tail.", "The empty d shell of Ca is projected on for the shares, and not for the counts.", "The d shell of Ca is wide enough to take in part of the neighbours' states, so its weight at the Fermi level can be too high.", "These states are calculated without spin–orbit coupling, which would split Au 5d."], "caution": "Some of these results are doubtful; see the notes after them.", "structure": {"cell": {"a": 4.048, "c": 12.134}, "sites": [["Ca", "2a", 0, 0, 0], ["Au", "4e", 0, 0, 0.3867], ["Zn", "4d", 0, 0.5, 0.25]], "relaxed_in": "r²SCAN", "starting_structure": "a calculated one from the Open Quantum Materials Database"}, "values": {"filled_shells": {"Au 5d": {"electrons_per_atom": 9.8, "centre_eV": -4.99, "lower_mark_eV": -6.5, "upper_mark_eV": -4.0}, "Zn 3d": {"electrons_per_atom": 10.0, "centre_eV": -7.61, "lower_mark_eV": -7.9, "upper_mark_eV": -6.7}}, "states_at_the_fermi_level_per_eV_per_atom": 0.39, "mean_states_per_eV_per_atom_in_ranges_from_the_fermi_level": {"−1.5 to 0 eV": 0.31, "−0.3 to 0 eV": 0.34, "0 to 0.3 eV": 0.42, "0 to 1.5 eV": 0.44}, "shares_at_the_fermi_level_percent": {"Ca 3d": 27, "Au 5d": 6, "the rest": 67}, "states_at_the_fermi_level_per_eV_per_atom_of_its_element": {"Ca 3d": 0.53, "Au 5d": 0.055, "Zn 3d": 0.005}}, "ground_state": {"method": "r²SCAN", "program": "our DFT code", "energy_above_hull_meV_per_atom": 0, "magnetic_order": "none"}, "notes_on_the_results": {"notes": ["Within 1.5 eV of the Fermi level the density of states, per eV and atom and averaged over about 0.1 eV, is highest (0.48) at +1.15 eV. Within 1.5 eV of the Fermi level it is lowest (0.23) at the lower end of that range.", "The rest of the states lies in shells that aren't named, such as most elements' outer s, or in no orbital, as between the atoms. At the Fermi level it is so large that the named shells are a poor description. Most metals' empty p shells aren't projected on, so their neighbours' counts and shares take in part of that weight."]}, "run_times": {"this_property": ["Our DFT code, r²SCAN single point with density of states, 2 runs (5 atoms, 9×9×9 k-mesh, 17×17×17 k-mesh for the density of states): 29 to 34 s each on 4 vCPUs (AMD EPYC).", "Of these, the runs added for the analysis of the shells (methods run: r²SCAN) used 2.3 vCPU-minutes.", "Of these, the runs added for the analysis of the Fermi level (methods run: r²SCAN) used 1.9 vCPU-minutes.", "A calculation may also rest on runs that weren't added for it."]}}